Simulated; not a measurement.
{"material": "amorphous Zr₀.₇Y₀.₃O₁.₈₅ on 4H-SiC", "family": "amorphous insulators on GaN and silicon carbide", "design": {"channel": "4H-SiC", "host": "Zr", "guest": "Y", "share": 0.3, "nitrogen": 0}, "what": "one periodic stack of amorphous Zr₀.₇Y₀.₃O₁.₈₅ and 4H-SiC(0001), with two interfaces", "formula": "Y10Zr23C120H24O73Si120", "method": "Quenched from the melt with the learned potential PET-MAD, and partly relaxed in r²SCAN with the channel's inner planes held. The barriers use this stack's line-up, HSE06 edges for the channel, and dielectric-dependent PBE0 edges for the vibrating glass. The channel is two mirrored halves, whose backs are capped with hydrogen and face each other across a gap.", "check_against_measurements": {"summary": "Barriers for holes were compared with 18 photoemission values from three groups, mostly of simple oxides on GaN. A change of insulator within one group's values was 0.63 eV off, against 1.03 eV for predicting no change, but among the metal oxides alone it was hardly better than predicting no change. Barriers for electrons failed the same check (1.6 eV off, no better than no change), and oxynitrides, the interface's own dipole and the other properties are unchecked.", "properties": {"barrier for holes": {"bar": "missed, with an error in a change of 0.63 eV, where 0.5 was allowed and predicting no change gives 1.03", "least_change_taken_as_resolved": "0.65 eV"}}, "failed": {"barrier for electrons": "an error in a change of 1.63 eV, against a bar of 0.50 and 1.60 for predicting no change"}}, "caveats": ["The hybrid's gaps of these glasses can miss those of real films by about 2 eV either way. Silica's is 9.9 eV against a measured 8.9 (Afanas'ev and Stesmans, 2000), and MgO's barriers on GaN are 2.3 eV for holes and 0.1 for electrons, against a measured 1.2 and 2.8 (Supardan and colleagues, 2019)."], "caution": "Some of these results are doubtful; see the notes after them.", "quench_ps": 13.8, "barriers_ev": {"electrons": 0.609, "holes": 2.03}, "r2scan_gap_at_one_k_point_ev": 2.319, "largest_force_left_ev_angstrom": 0.081, "structure_from_learned_potential": {"lattice_angstrom": [[9.228, 5.328, 0.0], [-9.228, 5.328, 0.0], [0.0, 0.0, 44.405]], "sites_fractional": [["Si", 0.9967, 0.5038, 0.6168], ["Si", 0.1623, 0.8317, 0.6179], ["Si", 0.0006, 0.0052, 0.6171], ["Si", 0.173, 0.3435, 0.6181], ["Si", 0.3326, 0.6735, 0.6156], ["Si", 0.3318, 0.1664, 0.6182], ["Si", 0.4999, 0.5061, 0.6166], ["Si", 0.664, 0.8387, 0.6149], ["Si", 0.5026, 0.0079, 0.6156], ["Si", 0.6648, 0.3357, 0.6173], ["Si", 0.8324, 0.6764, 0.6181], ["Si", 0.8365, 0.1746, 0.6184], ["C", 0.1637, 0.6683, 0.6026], ["C", 0.3311, 0.0007, 0.6035], ["C", 0.1683, 0.1721, 0.604], ["C", 0.3349, 0.5071, 0.6025], ["C", 0.4992, 0.8394, 0.6018], ["C", 0.4976, 0.335, 0.604], ["C", 0.6662, 0.6719, 0.6026], ["C", 0.834, 0.0058, 0.6035], ["C", 0.6701, 0.1727, 0.6026], ["C", 0.8301, 0.5056, 0.6039], ["C", 0.0002, 0.8383, 0.6031], ["C", 0.0026, 0.3386, 0.6036], ["Si", 0.1658, 0.6667, 0.5603], ["Si", 0.3325, 1.0, 0.5607], ["Si", 0.1671, 0.1676, 0.5609], ["Si", 0.3332, 0.5009, 0.5603], ["Si", 0.4997, 0.8342, 0.5597], ["Si", 0.4993, 0.3332, 0.5608], ["Si", 0.6668, 0.6674, 0.5602], ["Si", 0.8337, 0.0014, 0.5605], ["Si", 0.6677, 0.1679, 0.5603], ["Si", 0.8326, 0.5011, 0.5609], ["Si", 0.0, 0.834, 0.5606], ["Si", 0.0005, 0.3341, 0.5608], ["C", 0.1667, 0.5, 0.5464], ["C", 0.3333, 0.8333, 0.5464], ["C", 0.1667, 1.0, 0.5464], ["C", 0.3333, 0.3333, 0.5464], ["C", 0.5, 0.6667, 0.5464], ["C", 0.5, 0.1667, 0.5464], ["C", 0.6667, 0.5, 0.5464], ["C", 0.8333, 0.8333, 0.5464], ["C", 0.6667, 1.0, 0.5464], ["C", 0.8333, 0.3333, 0.5464], ["C", 0.0, 0.6667, 0.5464], ["C", 0.0, 0.1667, 0.5464], ["Si", 0.1667, 0.5, 0.5037], ["Si", 0.3333, 0.8333, 0.5037], ["Si", 0.1667, 1.0, 0.5037], ["Si", 0.3333, 0.3333, 0.5037], ["Si", 0.5, 0.6667, 0.5037], ["Si", 0.5, 0.1667, 0.5037], ["Si", 0.6667, 0.5, 0.5037], ["Si", 0.8333, 0.8333, 0.5037], ["Si", 0.6667, 1.0, 0.5037], ["Si", 0.8333, 0.3333, 0.5037], ["Si", 0.0, 0.6667, 0.5037], ["Si", 0.0, 0.1667, 0.5037], ["C", 0.1667, 0.6667, 0.4895], ["C", 0.3333, 0.0, 0.4895], ["C", 0.1667, 0.1667, 0.4895], ["C", 0.3333, 0.5, 0.4895], ["C", 0.5, 0.8333, 0.4895], ["C", 0.5, 0.3333, 0.4895], ["C", 0.6667, 0.6667, 0.4895], ["C", 0.8333, 0.0, 0.4895], ["C", 0.6667, 0.1667, 0.4895], ["C", 0.8333, 0.5, 0.4895], ["C", 0.0, 0.8333, 0.4895], ["C", 0.0, 0.3333, 0.4895], ["Si", 0.1667, 0.6667, 0.447], ["Si", 0.3333, 0.0, 0.447], ["Si", 0.1667, 0.1667, 0.447], ["Si", 0.3333, 0.5, 0.447], ["Si", 0.5, 0.8333, 0.447], ["Si", 0.5, 0.3333, 0.447], ["Si", 0.6667, 0.6667, 0.447], ["Si", 0.8333, 0.0, 0.447], ["Si", 0.6667, 0.1667, 0.447], ["Si", 0.8333, 0.5, 0.447], ["Si", 0.0, 0.8333, 0.447], ["Si", 0.0, 0.3333, 0.447], ["C", 1.0, 0.5, 0.433], ["C", 0.1667, 0.8333, 0.433], ["C", 0.0, 0.0, 0.433], ["C", 0.1667, 0.3333, 0.433], ["C", 0.3333, 0.6667, 0.433], ["C", 0.3333, 0.1667, 0.433], ["C", 0.5, 0.5, 0.433], ["C", 0.6667, 0.8333, 0.433], ["C", 0.5, 1.0, 0.433], ["C", 0.6667, 0.3333, 0.433], ["C", 0.8333, 0.6667, 0.433], ["C", 0.8333, 0.1667, 0.433], ["Si", 1.0, 0.5, 0.3903], ["Si", 0.1667, 0.8333, 0.3903], ["Si", 0.0, 0.0, 0.3903], ["Si", 0.1667, 0.3333, 0.3903], ["Si", 0.3333, 0.6667, 0.3903], ["Si", 0.3333, 0.1667, 0.3903], ["Si", 0.5, 0.5, 0.3903], ["Si", 0.6667, 0.8333, 0.3903], ["Si", 0.5, 1.0, 0.3903], ["Si", 0.6667, 0.3333, 0.3903], ["Si", 0.8333, 0.6667, 0.3903], ["Si", 0.8333, 0.1667, 0.3903], ["C", 0.1667, 0.6667, 0.3761], ["C", 0.3333, 0.0, 0.3761], ["C", 0.1667, 0.1667, 0.3761], ["C", 0.3333, 0.5, 0.3761], ["C", 0.5, 0.8333, 0.3761], ["C", 0.5, 0.3333, 0.3761], ["C", 0.6667, 0.6667, 0.3761], ["C", 0.8333, 0.0, 0.3761], ["C", 0.6667, 0.1667, 0.3761], ["C", 0.8333, 0.5, 0.3761], ["C", 0.0, 0.8333, 0.3761], ["C", 0.0, 0.3333, 0.3761], ["H", 0.1667, 0.6667, 0.352], ["H", 0.3333, 0.0, 0.352], ["H", 0.1667, 0.1667, 0.352], ["H", 0.3333, 0.5, 0.352], ["H", 0.5, 0.8333, 0.352], ["H", 0.5, 0.3333, 0.352], ["H", 0.6667, 0.6667, 0.352], ["H", 0.8333, 0.0, 0.352], ["H", 0.6667, 0.1667, 0.352], ["H", 0.8333, 0.5, 0.352], ["H", 0.0, 0.8333, 0.352], ["H", 0.0, 0.3333, 0.352], ["Si", 0.0041, 0.499, 0.9989], ["Si", 0.1697, 0.8366, 0.0015], ["Si", 0.9943, 0.9994, 0.9986], ["Si", 0.1678, 0.3296, 0.9977], ["Si", 0.3312, 0.664, 0.9997], ["Si", 0.336, 0.1661, 0.0004], ["Si", 0.5026, 0.5017, 0.9982], ["Si", 0.6657, 0.837, 0.9987], ["Si", 0.5016, 0.0002, 0.0012], ["Si", 0.6657, 0.332, 0.9992], ["Si", 0.8351, 0.6664, 0.0004], ["Si", 0.8319, 0.17, 0.9993], ["C", 0.1667, 0.6664, 0.0143], ["C", 0.3362, 0.0019, 0.015], ["C", 0.1662, 0.1638, 0.0128], ["C", 0.3335, 0.4977, 0.0127], ["C", 0.4982, 0.8314, 0.014], ["C", 0.5007, 0.3348, 0.0136], ["C", 0.6679, 0.6693, 0.0129], ["C", 0.8312, 0.0015, 0.0137], ["C", 0.666, 0.1679, 0.0145], ["C", 0.8348, 0.498, 0.0132], ["C", 0.9995, 0.835, 0.0138], ["C", 0.0032, 0.3333, 0.0131], ["Si", 0.1665, 0.6662, 0.0567], ["Si", 0.334, 0.0006, 0.0572], ["Si", 0.1663, 0.1662, 0.0561], ["Si", 0.3332, 0.4992, 0.056], ["Si", 0.4998, 0.8328, 0.0566], ["Si", 0.5001, 0.3338, 0.0564], ["Si", 0.6667, 0.6673, 0.0561], ["Si", 0.8329, 0.0001, 0.0563], ["Si", 0.6667, 0.1672, 0.0567], ["Si", 0.8337, 0.4993, 0.0563], ["Si", 0.9995, 0.8339, 0.0566], ["Si", 0.0009, 0.3335, 0.0561], ["C", 0.1667, 0.5, 0.0708], ["C", 0.3333, 0.8333, 0.0708], ["C", 0.1667, 1.0, 0.0708], ["C", 0.3333, 0.3333, 0.0708], ["C", 0.5, 0.6667, 0.0708], ["C", 0.5, 0.1667, 0.0708], ["C", 0.6667, 0.5, 0.0708], ["C", 0.8333, 0.8333, 0.0708], ["C", 0.6667, 1.0, 0.0708], ["C", 0.8333, 0.3333, 0.0708], ["C", 0.0, 0.6667, 0.0708], ["C", 0.0, 0.1667, 0.0708], ["Si", 0.1667, 0.5, 0.1134], ["Si", 0.3333, 0.8333, 0.1134], ["Si", 0.1667, 1.0, 0.1134], ["Si", 0.3333, 0.3333, 0.1134], ["Si", 0.5, 0.6667, 0.1134], ["Si", 0.5, 0.1667, 0.1134], ["Si", 0.6667, 0.5, 0.1134], ["Si", 0.8333, 0.8333, 0.1134], ["Si", 0.6667, 1.0, 0.1134], ["Si", 0.8333, 0.3333, 0.1134], ["Si", 0.0, 0.6667, 0.1134], ["Si", 0.0, 0.1667, 0.1134], ["C", 0.1667, 0.6667, 0.1276], ["C", 0.3333, 0.0, 0.1276], ["C", 0.1667, 0.1667, 0.1276], ["C", 0.3333, 0.5, 0.1276], ["C", 0.5, 0.8333, 0.1276], ["C", 0.5, 0.3333, 0.1276], ["C", 0.6667, 0.6667, 0.1276], ["C", 0.8333, 0.0, 0.1276], ["C", 0.6667, 0.1667, 0.1276], ["C", 0.8333, 0.5, 0.1276], ["C", 0.0, 0.8333, 0.1276], ["C", 0.0, 0.3333, 0.1276], ["Si", 0.1667, 0.6667, 0.1701], ["Si", 0.3333, 0.0, 0.1701], ["Si", 0.1667, 0.1667, 0.1701], ["Si", 0.3333, 0.5, 0.1701], ["Si", 0.5, 0.8333, 0.1701], ["Si", 0.5, 0.3333, 0.1701], ["Si", 0.6667, 0.6667, 0.1701], ["Si", 0.8333, 0.0, 0.1701], ["Si", 0.6667, 0.1667, 0.1701], ["Si", 0.8333, 0.5, 0.1701], ["Si", 0.0, 0.8333, 0.1701], ["Si", 0.0, 0.3333, 0.1701], ["C", 1.0, 0.5, 0.1842], ["C", 0.1667, 0.8333, 0.1842], ["C", 0.0, 0.0, 0.1842], ["C", 0.1667, 0.3333, 0.1842], ["C", 0.3333, 0.6667, 0.1842], ["C", 0.3333, 0.1667, 0.1842], ["C", 0.5, 0.5, 0.1842], ["C", 0.6667, 0.8333, 0.1842], ["C", 0.5, 1.0, 0.1842], ["C", 0.6667, 0.3333, 0.1842], ["C", 0.8333, 0.6667, 0.1842], ["C", 0.8333, 0.1667, 0.1842], ["Si", 1.0, 0.5, 0.2268], ["Si", 0.1667, 0.8333, 0.2268], ["Si", 0.0, 0.0, 0.2268], ["Si", 0.1667, 0.3333, 0.2268], ["Si", 0.3333, 0.6667, 0.2268], ["Si", 0.3333, 0.1667, 0.2268], ["Si", 0.5, 0.5, 0.2268], ["Si", 0.6667, 0.8333, 0.2268], ["Si", 0.5, 1.0, 0.2268], ["Si", 0.6667, 0.3333, 0.2268], ["Si", 0.8333, 0.6667, 0.2268], ["Si", 0.8333, 0.1667, 0.2268], ["C", 0.1667, 0.6667, 0.241], ["C", 0.3333, 0.0, 0.241], ["C", 0.1667, 0.1667, 0.241], ["C", 0.3333, 0.5, 0.241], ["C", 0.5, 0.8333, 0.241], ["C", 0.5, 0.3333, 0.241], ["C", 0.6667, 0.6667, 0.241], ["C", 0.8333, 0.0, 0.241], ["C", 0.6667, 0.1667, 0.241], ["C", 0.8333, 0.5, 0.241], ["C", 0.0, 0.8333, 0.241], ["C", 0.0, 0.3333, 0.241], ["H", 0.1667, 0.6667, 0.2651], ["H", 0.3333, 0.0, 0.2651], ["H", 0.1667, 0.1667, 0.2651], ["H", 0.3333, 0.5, 0.2651], ["H", 0.5, 0.8333, 0.2651], ["H", 0.5, 0.3333, 0.2651], ["H", 0.6667, 0.6667, 0.2651], ["H", 0.8333, 0.0, 0.2651], ["H", 0.6667, 0.1667, 0.2651], ["H", 0.8333, 0.5, 0.2651], ["H", 0.0, 0.8333, 0.2651], ["H", 0.0, 0.3333, 0.2651], ["O", 0.6897, 0.8403, 0.7707], ["O", 0.98, 0.2773, 0.9009], ["Y", 0.4145, 0.8665, 0.8071], ["Zr", 0.2668, 0.9036, 0.748], ["O", 0.8733, 0.6056, 0.9069], ["Zr", 0.1587, 0.965, 0.8179], ["O", 0.1721, 0.3195, 0.9605], ["O", 0.3715, 0.0514, 0.7878], ["O", 0.935, 0.9752, 0.7097], ["O", 0.6712, 0.6508, 0.9006], ["O", 0.5825, 0.2957, 0.8404], ["O", 0.348, 0.9106, 0.6987], ["O", 0.3836, 0.643, 0.705], ["O", 0.8497, 0.1903, 0.6555], ["Zr", 0.828, 0.359, 0.6855], ["O", 0.022, 0.5099, 0.9614], ["O", 0.6527, 0.8457, 0.6523], ["O", 0.6437, 0.8948, 0.7114], ["O", 0.1456, 0.3773, 0.8317], ["O", 0.2088, 0.1482, 0.8412], ["Zr", 0.9341, 0.9051, 0.7574], ["Y", 0.8341, 0.0495, 0.9293], ["O", 0.6455, 0.653, 0.7086], ["Zr", 0.302, 0.2487, 0.7545], ["Zr", 0.0351, 0.6838, 0.9379], ["O", 0.5577, 0.8314, 0.8359], ["O", 0.176, 0.6885, 0.9067], ["O", 0.1769, 0.6811, 0.7358], ["Y", 0.1836, 0.4694, 0.9248], ["O", 0.2358, 0.2819, 0.711], ["Zr", 0.0608, 0.2141, 0.8681], ["O", 0.8986, 0.1222, 0.8321], ["O", 0.3361, 0.6925, 0.6523], ["O", 0.2396, 0.311, 0.8963], ["O", 0.6606, 0.3196, 0.6543], ["Zr", 0.4999, 0.7061, 0.7481], ["Zr", 0.5628, 0.2292, 0.8005], ["O", 0.8494, 0.5134, 0.7144], ["O", 0.5324, 0.3626, 0.7017], ["O", 0.7691, 0.8004, 0.8512], ["Zr", 0.7775, 0.8181, 0.6837], ["O", 0.0806, 0.8764, 0.9136], ["Y", 0.4233, 0.2997, 0.8692], ["Y", 0.988, 0.5976, 0.7628], ["O", 0.3258, 0.1053, 0.9011], ["O", 0.4588, 0.4888, 0.7441], ["Zr", 0.559, 0.7137, 0.8733], ["O", 0.9272, 0.3923, 0.7835], ["Zr", 0.4103, 0.4631, 0.6935], ["Zr", 0.3393, 0.4564, 0.8103], ["O", 0.1473, 0.05, 0.7692], ["O", 0.4548, 0.515, 0.8487], ["Zr", 0.4848, 0.1609, 0.6878], ["Zr", 0.6746, 0.5174, 0.9327], ["Y", 0.1665, 0.1221, 0.9305], ["O", 0.6578, 0.8502, 0.9615], ["Zr", 0.2467, 0.8883, 0.8863], ["O", 0.3304, 0.1484, 0.6559], ["Y", 0.1428, 0.965, 0.6869], ["O", 0.1572, 0.7944, 0.7881], ["O", 0.842, 0.6565, 0.9631], ["O", 0.5026, 0.0004, 0.9639], ["O", 0.4213, 0.3322, 0.7935], ["O", 0.6368, 0.0775, 0.7971], ["O", 0.5732, 0.3347, 0.908], ["O", 0.4529, 0.8773, 0.7546], ["O", 0.5137, 0.0187, 0.6527], ["O", 0.9013, 0.0973, 0.7657], ["O", 0.4415, 0.9596, 0.9095], ["Y", 0.6891, 0.0616, 0.7499], ["O", 0.3363, 0.1064, 0.7236], ["O", 0.3442, 0.1596, 0.9625], ["O", 0.1884, 0.3358, 0.7742], ["O", 0.0527, 0.827, 0.8547], ["O", 0.521, 0.5074, 0.9613], ["O", 0.9813, 0.0044, 0.9614], ["O", 0.6472, 0.8943, 0.9027], ["O", 0.9404, 0.9, 0.8036], ["O", 0.6485, 0.3387, 0.7618], ["O", 0.4987, 0.5143, 0.6529], ["O", 0.8239, 0.6753, 0.7601], ["O", 0.3906, 0.6423, 0.7885], ["Zr", 0.4886, 0.8535, 0.6815], ["Zr", 0.7636, 0.9211, 0.8171], ["O", 0.8285, 0.7043, 0.6545], ["O", 0.1471, 0.8157, 0.6546], ["O", 0.3188, 0.9328, 0.8433], ["O", 0.1916, 0.3565, 0.6548], ["Zr", 0.8992, 0.7923, 0.8848], ["Y", 0.0292, 0.2053, 0.6867], ["Y", 0.1583, 0.6205, 0.6898], ["O", 0.0655, 0.8456, 0.729], ["O", 0.6652, 0.1768, 0.7074], ["O", 0.9703, 0.0204, 0.8928], ["O", 0.824, 0.1785, 0.9633], ["Zr", 0.4891, 0.1495, 0.9335], ["O", 0.6526, 0.3277, 0.9618], ["O", 0.999, 0.0086, 0.6544], ["O", 0.0097, 0.3825, 0.7039], ["Zr", 0.6734, 0.5028, 0.7365], ["Zr", 0.4813, 0.818, 0.9339], ["Zr", 0.9966, 0.2673, 0.7958], ["O", 0.984, 0.5038, 0.6537], ["O", 0.3291, 0.6599, 0.9625], ["O", 0.3977, 0.6448, 0.9043], ["O", 0.1743, 0.8438, 0.9651]]}, "structure_after_r2scan": {"lattice_angstrom": [[9.228, 5.328, 0.0], [-9.228, 5.328, 0.0], [0.0, 0.0, 44.405]], "sites_fractional": [["Si", 0.996, 0.5004, 0.617], ["Si", 0.162, 0.8285, 0.618], ["Si", 0.9995, 0.0015, 0.6174], ["Si", 0.1722, 0.3403, 0.6185], ["Si", 0.3314, 0.6696, 0.6156], ["Si", 0.3308, 0.1631, 0.6185], ["Si", 0.4992, 0.5025, 0.617], ["Si", 0.6636, 0.8351, 0.615], ["Si", 0.5017, 0.0044, 0.6158], ["Si", 0.6635, 0.3319, 0.6175], ["Si", 0.832, 0.6726, 0.6183], ["Si", 0.8356, 0.171, 0.6184], ["C", 0.1629, 0.6652, 0.6027], ["C", 0.3308, 0.9982, 0.6036], ["C", 0.1673, 0.1692, 0.6044], ["C", 0.3343, 0.5037, 0.6027], ["C", 0.4986, 0.8362, 0.6021], ["C", 0.497, 0.3322, 0.6042], ["C", 0.6656, 0.6686, 0.6028], ["C", 0.8332, 0.0026, 0.6036], ["C", 0.6691, 0.1695, 0.6028], ["C", 0.8295, 0.5023, 0.6042], ["C", 0.9996, 0.8354, 0.6033], ["C", 0.002, 0.3358, 0.6038], ["Si", 0.1656, 0.6661, 0.5603], ["Si", 0.3324, 0.9995, 0.5608], ["Si", 0.167, 0.1671, 0.5611], ["Si", 0.3331, 0.5003, 0.5604], ["Si", 0.4996, 0.8338, 0.5598], ["Si", 0.4991, 0.3326, 0.561], ["Si", 0.6667, 0.6668, 0.5604], ["Si", 0.8336, 0.0008, 0.5606], ["Si", 0.6676, 0.1674, 0.5604], ["Si", 0.8324, 0.5005, 0.561], ["Si", 0.9999, 0.8336, 0.5608], ["Si", 0.0005, 0.3337, 0.561], ["C", 0.1667, 0.5, 0.5464], ["C", 0.3333, 0.8333, 0.5464], ["C", 0.1667, 1.0, 0.5464], ["C", 0.3333, 0.3333, 0.5464], ["C", 0.5, 0.6667, 0.5464], ["C", 0.5, 0.1667, 0.5464], ["C", 0.6667, 0.5, 0.5464], ["C", 0.8333, 0.8333, 0.5464], ["C", 0.6667, 1.0, 0.5464], ["C", 0.8333, 0.3333, 0.5464], ["C", 0.0, 0.6667, 0.5464], ["C", 0.0, 0.1667, 0.5464], ["Si", 0.1667, 0.5, 0.5037], ["Si", 0.3333, 0.8333, 0.5037], ["Si", 0.1667, 1.0, 0.5037], ["Si", 0.3333, 0.3333, 0.5037], ["Si", 0.5, 0.6667, 0.5037], ["Si", 0.5, 0.1667, 0.5037], ["Si", 0.6667, 0.5, 0.5037], ["Si", 0.8333, 0.8333, 0.5037], ["Si", 0.6667, 1.0, 0.5037], ["Si", 0.8333, 0.3333, 0.5037], ["Si", 0.0, 0.6667, 0.5037], ["Si", 0.0, 0.1667, 0.5037], ["C", 0.1667, 0.6667, 0.4895], ["C", 0.3333, 0.0, 0.4895], ["C", 0.1667, 0.1667, 0.4895], ["C", 0.3333, 0.5, 0.4895], ["C", 0.5, 0.8333, 0.4895], ["C", 0.5, 0.3333, 0.4895], ["C", 0.6667, 0.6667, 0.4895], ["C", 0.8333, 0.0, 0.4895], ["C", 0.6667, 0.1667, 0.4895], ["C", 0.8333, 0.5, 0.4895], ["C", 0.0, 0.8333, 0.4895], ["C", 0.0, 0.3333, 0.4895], ["Si", 0.1667, 0.6667, 0.447], ["Si", 0.3333, 0.0, 0.447], ["Si", 0.1667, 0.1667, 0.447], ["Si", 0.3333, 0.5, 0.447], ["Si", 0.5, 0.8333, 0.447], ["Si", 0.5, 0.3333, 0.447], ["Si", 0.6667, 0.6667, 0.447], ["Si", 0.8333, 0.0, 0.447], ["Si", 0.6667, 0.1667, 0.447], ["Si", 0.8333, 0.5, 0.447], ["Si", 0.0, 0.8333, 0.447], ["Si", 0.0, 0.3333, 0.447], ["C", 1.0, 0.5, 0.433], ["C", 0.1667, 0.8333, 0.433], ["C", 0.0, 0.0, 0.433], ["C", 0.1667, 0.3333, 0.433], ["C", 0.3333, 0.6667, 0.433], ["C", 0.3333, 0.1667, 0.433], ["C", 0.5, 0.5, 0.433], ["C", 0.6667, 0.8333, 0.433], ["C", 0.5, 1.0, 0.433], ["C", 0.6667, 0.3333, 0.433], ["C", 0.8333, 0.6667, 0.433], ["C", 0.8333, 0.1667, 0.433], ["Si", 1.0, 0.5, 0.3903], ["Si", 0.1667, 0.8333, 0.3903], ["Si", 0.0, 0.0, 0.3903], ["Si", 0.1667, 0.3333, 0.3903], ["Si", 0.3333, 0.6667, 0.3903], ["Si", 0.3333, 0.1667, 0.3903], ["Si", 0.5, 0.5, 0.3903], ["Si", 0.6667, 0.8333, 0.3903], ["Si", 0.5, 1.0, 0.3903], ["Si", 0.6667, 0.3333, 0.3903], ["Si", 0.8333, 0.6667, 0.3903], ["Si", 0.8333, 0.1667, 0.3903], ["C", 0.1667, 0.6667, 0.3761], ["C", 0.3333, 0.0, 0.3761], ["C", 0.1667, 0.1667, 0.3761], ["C", 0.3333, 0.5, 0.3761], ["C", 0.5, 0.8333, 0.3761], ["C", 0.5, 0.3333, 0.3761], ["C", 0.6667, 0.6667, 0.3761], ["C", 0.8333, 0.0, 0.3761], ["C", 0.6667, 0.1667, 0.3761], ["C", 0.8333, 0.5, 0.3761], ["C", 0.0, 0.8333, 0.3761], ["C", 0.0, 0.3333, 0.3761], ["H", 0.1667, 0.6667, 0.352], ["H", 0.3333, 0.0, 0.352], ["H", 0.1667, 0.1667, 0.352], ["H", 0.3333, 0.5, 0.352], ["H", 0.5, 0.8333, 0.352], ["H", 0.5, 0.3333, 0.352], ["H", 0.6667, 0.6667, 0.352], ["H", 0.8333, 0.0, 0.352], ["H", 0.6667, 0.1667, 0.352], ["H", 0.8333, 0.5, 0.352], ["H", 0.0, 0.8333, 0.352], ["H", 0.0, 0.3333, 0.352], ["Si", 0.0042, 0.4974, 0.9994], ["Si", 0.1693, 0.8345, 0.0017], ["Si", 0.9948, 0.9978, 0.999], ["Si", 0.1682, 0.3283, 0.998], ["Si", 0.3315, 0.6626, 0.0], ["Si", 0.3363, 0.1643, 0.0007], ["Si", 0.5034, 0.5004, 0.9985], ["Si", 0.6659, 0.8352, 0.9992], ["Si", 0.5015, 0.9982, 0.0014], ["Si", 0.6656, 0.3301, 0.9995], ["Si", 0.8355, 0.6648, 0.0005], ["Si", 0.8322, 0.1683, 0.9995], ["C", 0.1671, 0.6652, 0.0145], ["C", 0.336, 1.0, 0.0151], ["C", 0.1668, 0.1626, 0.013], ["C", 0.3342, 0.4967, 0.0129], ["C", 0.4985, 0.83, 0.0142], ["C", 0.5007, 0.3333, 0.0138], ["C", 0.6687, 0.6681, 0.0131], ["C", 0.8317, 0.0003, 0.0139], ["C", 0.6663, 0.1663, 0.0146], ["C", 0.8347, 0.4965, 0.0134], ["C", 0.9996, 0.8334, 0.014], ["C", 0.0032, 0.3318, 0.0133], ["Si", 0.1666, 0.666, 0.0567], ["Si", 0.3339, 0.0002, 0.0571], ["Si", 0.1665, 0.1659, 0.0561], ["Si", 0.3333, 0.499, 0.056], ["Si", 0.4997, 0.8326, 0.0567], ["Si", 0.5, 0.3334, 0.0564], ["Si", 0.6669, 0.6672, 0.0561], ["Si", 0.8329, 0.9999, 0.0563], ["Si", 0.6666, 0.1669, 0.0567], ["Si", 0.8336, 0.4989, 0.0563], ["Si", 0.9994, 0.8335, 0.0566], ["Si", 0.0009, 0.3332, 0.0561], ["C", 0.1667, 0.5, 0.0708], ["C", 0.3333, 0.8333, 0.0708], ["C", 0.1667, 1.0, 0.0708], ["C", 0.3333, 0.3333, 0.0708], ["C", 0.5, 0.6667, 0.0708], ["C", 0.5, 0.1667, 0.0708], ["C", 0.6667, 0.5, 0.0708], ["C", 0.8333, 0.8333, 0.0708], ["C", 0.6667, 1.0, 0.0708], ["C", 0.8333, 0.3333, 0.0708], ["C", 0.0, 0.6667, 0.0708], ["C", 0.0, 0.1667, 0.0708], ["Si", 0.1667, 0.5, 0.1134], ["Si", 0.3333, 0.8333, 0.1134], ["Si", 0.1667, 1.0, 0.1134], ["Si", 0.3333, 0.3333, 0.1134], ["Si", 0.5, 0.6667, 0.1134], ["Si", 0.5, 0.1667, 0.1134], ["Si", 0.6667, 0.5, 0.1134], ["Si", 0.8333, 0.8333, 0.1134], ["Si", 0.6667, 1.0, 0.1134], ["Si", 0.8333, 0.3333, 0.1134], ["Si", 0.0, 0.6667, 0.1134], ["Si", 0.0, 0.1667, 0.1134], ["C", 0.1667, 0.6667, 0.1276], ["C", 0.3333, 0.0, 0.1276], ["C", 0.1667, 0.1667, 0.1276], ["C", 0.3333, 0.5, 0.1276], ["C", 0.5, 0.8333, 0.1276], ["C", 0.5, 0.3333, 0.1276], ["C", 0.6667, 0.6667, 0.1276], ["C", 0.8333, 0.0, 0.1276], ["C", 0.6667, 0.1667, 0.1276], ["C", 0.8333, 0.5, 0.1276], ["C", 0.0, 0.8333, 0.1276], ["C", 0.0, 0.3333, 0.1276], ["Si", 0.1667, 0.6667, 0.1701], ["Si", 0.3333, 0.0, 0.1701], ["Si", 0.1667, 0.1667, 0.1701], ["Si", 0.3333, 0.5, 0.1701], ["Si", 0.5, 0.8333, 0.1701], ["Si", 0.5, 0.3333, 0.1701], ["Si", 0.6667, 0.6667, 0.1701], ["Si", 0.8333, 0.0, 0.1701], ["Si", 0.6667, 0.1667, 0.1701], ["Si", 0.8333, 0.5, 0.1701], ["Si", 0.0, 0.8333, 0.1701], ["Si", 0.0, 0.3333, 0.1701], ["C", 1.0, 0.5, 0.1842], ["C", 0.1667, 0.8333, 0.1842], ["C", 0.0, 0.0, 0.1842], ["C", 0.1667, 0.3333, 0.1842], ["C", 0.3333, 0.6667, 0.1842], ["C", 0.3333, 0.1667, 0.1842], ["C", 0.5, 0.5, 0.1842], ["C", 0.6667, 0.8333, 0.1842], ["C", 0.5, 1.0, 0.1842], ["C", 0.6667, 0.3333, 0.1842], ["C", 0.8333, 0.6667, 0.1842], ["C", 0.8333, 0.1667, 0.1842], ["Si", 1.0, 0.5, 0.2268], ["Si", 0.1667, 0.8333, 0.2268], ["Si", 0.0, 0.0, 0.2268], ["Si", 0.1667, 0.3333, 0.2268], ["Si", 0.3333, 0.6667, 0.2268], ["Si", 0.3333, 0.1667, 0.2268], ["Si", 0.5, 0.5, 0.2268], ["Si", 0.6667, 0.8333, 0.2268], ["Si", 0.5, 1.0, 0.2268], ["Si", 0.6667, 0.3333, 0.2268], ["Si", 0.8333, 0.6667, 0.2268], ["Si", 0.8333, 0.1667, 0.2268], ["C", 0.1667, 0.6667, 0.241], ["C", 0.3333, 0.0, 0.241], ["C", 0.1667, 0.1667, 0.241], ["C", 0.3333, 0.5, 0.241], ["C", 0.5, 0.8333, 0.241], ["C", 0.5, 0.3333, 0.241], ["C", 0.6667, 0.6667, 0.241], ["C", 0.8333, 0.0, 0.241], ["C", 0.6667, 0.1667, 0.241], ["C", 0.8333, 0.5, 0.241], ["C", 0.0, 0.8333, 0.241], ["C", 0.0, 0.3333, 0.241], ["H", 0.1667, 0.6667, 0.2651], ["H", 0.3333, 0.0, 0.2651], ["H", 0.1667, 0.1667, 0.2651], ["H", 0.3333, 0.5, 0.2651], ["H", 0.5, 0.8333, 0.2651], ["H", 0.5, 0.3333, 0.2651], ["H", 0.6667, 0.6667, 0.2651], ["H", 0.8333, 0.0, 0.2651], ["H", 0.6667, 0.1667, 0.2651], ["H", 0.8333, 0.5, 0.2651], ["H", 0.0, 0.8333, 0.2651], ["H", 0.0, 0.3333, 0.2651], ["O", 0.6885, 0.8262, 0.7704], ["O", 0.9815, 0.271, 0.9015], ["Y", 0.4107, 0.8521, 0.8068], ["Zr", 0.2669, 0.8916, 0.7478], ["O", 0.8736, 0.5989, 0.9073], ["Zr", 0.1564, 0.9534, 0.8177], ["O", 0.1729, 0.3169, 0.9609], ["O", 0.3704, 0.0385, 0.7875], ["O", 0.9306, 0.9634, 0.7105], ["O", 0.6733, 0.6477, 0.9012], ["O", 0.5776, 0.2763, 0.8408], ["O", 0.3488, 0.9015, 0.6991], ["O", 0.3822, 0.6304, 0.7049], ["O", 0.8479, 0.1844, 0.6556], ["Zr", 0.8254, 0.35, 0.685], ["O", 0.0219, 0.5072, 0.962], ["O", 0.6521, 0.8384, 0.6526], ["O", 0.6384, 0.8826, 0.7114], ["O", 0.1477, 0.3669, 0.8321], ["O", 0.2059, 0.1336, 0.842], ["Zr", 0.9306, 0.8902, 0.7577], ["Y", 0.8329, 0.0444, 0.9298], ["O", 0.6447, 0.6441, 0.7098], ["Zr", 0.2992, 0.2361, 0.7547], ["Zr", 0.0361, 0.6794, 0.938], ["O", 0.555, 0.8202, 0.8357], ["O", 0.1794, 0.6851, 0.9072], ["O", 0.1771, 0.6686, 0.7354], ["Y", 0.1852, 0.4637, 0.9249], ["O", 0.2309, 0.2684, 0.7113], ["Zr", 0.0593, 0.2061, 0.8686], ["O", 0.8979, 0.1137, 0.8328], ["O", 0.333, 0.6845, 0.6524], ["O", 0.2395, 0.3034, 0.8966], ["O", 0.6577, 0.3137, 0.6546], ["Zr", 0.499, 0.6942, 0.7476], ["Zr", 0.5613, 0.2147, 0.8007], ["O", 0.8455, 0.5009, 0.7149], ["O", 0.5273, 0.3504, 0.7026], ["O", 0.77, 0.7995, 0.852], ["Zr", 0.7739, 0.807, 0.6839], ["O", 0.0803, 0.8702, 0.9137], ["Y", 0.4223, 0.2905, 0.8692], ["Y", 0.9877, 0.5847, 0.7623], ["O", 0.3252, 0.0981, 0.9016], ["O", 0.455, 0.4752, 0.7443], ["Zr", 0.5595, 0.7065, 0.8735], ["O", 0.9275, 0.3828, 0.7845], ["Zr", 0.4054, 0.4488, 0.6932], ["Zr", 0.3415, 0.4463, 0.8102], ["O", 0.1444, 0.038, 0.7697], ["O", 0.456, 0.5057, 0.8489], ["Zr", 0.4818, 0.15, 0.6877], ["Zr", 0.6747, 0.5123, 0.9331], ["Y", 0.1663, 0.1162, 0.9309], ["O", 0.6571, 0.8474, 0.962], ["Zr", 0.2467, 0.8831, 0.8862], ["O", 0.3289, 0.1441, 0.6563], ["Y", 0.139, 0.9547, 0.687], ["O", 0.1562, 0.7815, 0.7878], ["O", 0.8431, 0.6539, 0.9633], ["O", 0.5018, 0.9963, 0.9642], ["O", 0.4191, 0.3179, 0.7939], ["O", 0.6359, 0.0628, 0.7972], ["O", 0.5702, 0.3299, 0.9083], ["O", 0.4521, 0.8656, 0.7548], ["O", 0.5115, 0.0113, 0.6529], ["O", 0.8968, 0.0835, 0.7673], ["O", 0.4407, 0.9539, 0.9098], ["Y", 0.6883, 0.0499, 0.7496], ["O", 0.3322, 0.0939, 0.7237], ["O", 0.3452, 0.1563, 0.9628], ["O", 0.1878, 0.3231, 0.7748], ["O", 0.052, 0.8181, 0.855], ["O", 0.5232, 0.5058, 0.9618], ["O", 0.982, 0.0015, 0.962], ["O", 0.6462, 0.8884, 0.9029], ["O", 0.9367, 0.8877, 0.804], ["O", 0.6486, 0.3294, 0.7626], ["O", 0.4991, 0.5089, 0.6535], ["O", 0.8226, 0.6615, 0.7611], ["O", 0.3922, 0.631, 0.7882], ["Zr", 0.4861, 0.8436, 0.6807], ["Zr", 0.7614, 0.9141, 0.8167], ["O", 0.8282, 0.6968, 0.655], ["O", 0.1481, 0.8112, 0.6546], ["O", 0.316, 0.9199, 0.8428], ["O", 0.1896, 0.3524, 0.6556], ["Zr", 0.8991, 0.786, 0.8849], ["Y", 0.0257, 0.1952, 0.6867], ["Y", 0.1579, 0.6058, 0.6895], ["O", 0.0636, 0.8325, 0.7293], ["O", 0.6633, 0.1678, 0.7074], ["O", 0.9705, 0.0145, 0.8938], ["O", 0.8242, 0.1748, 0.9635], ["Zr", 0.4904, 0.1449, 0.9339], ["O", 0.6522, 0.3243, 0.9622], ["O", 0.9974, 0.0029, 0.6549], ["O", 0.005, 0.3709, 0.7045], ["Zr", 0.6716, 0.4913, 0.7369], ["Zr", 0.4812, 0.8131, 0.9341], ["Zr", 0.997, 0.2575, 0.7963], ["O", 0.9836, 0.4979, 0.654], ["O", 0.3294, 0.6573, 0.9629], ["O", 0.3997, 0.6378, 0.9048], ["O", 0.1724, 0.8402, 0.9654]]}, "definitions": "The barrier for holes is the channel's valence edge less the insulator's, and that for electrons is the insulator's conduction edge less the channel's. By our own rule, the glass's valence edge passes over one filled level for every 20 anions, which in oxides usually puts it 0.2 to 0.7 eV under the highest, and with nitrogen can put it further. Its conduction edge passes over up to as many empty levels that are spread over fewer than ten atoms.", "notes_on_the_results": {"known_limit": "Against 12 measured cases on GaN and SiC, ten of this method's conduction edges were within about 0.8 eV, as often high as low. MgO's was about 3 eV too low, and that of an oxide of Al and Ti 1.5 eV too high. So a change in the barrier for electrons between insulators was no better than predicting none. "}, "run_times": ["r²SCAN and HSE06 on the channel's crystal (8 atoms): 8 s on 16 vCPUs (Intel Xeon).", "melt, quench and vibrations of the glass with PET-MAD, 6 runs (97 atoms): 1,928 to 1,986 s each on 4 vCPUs (AMD EPYC).", "r²SCAN relaxation of the glass in the DFT code, 6 runs (97 atoms): 87 to 364 s each on 16 vCPUs (AMD EPYC, Intel Xeon).", "levels of the glass in the DFT code, once with HSE06 and twice with dielectric-dependent PBE0, 6 runs (97 atoms): 186 to 723 s each on 16 vCPUs (AMD EPYC, Intel Xeon).", "melt and quench of the insulator on the channel with PET-MAD, 10 runs (274 atoms): 1,029 to 2,319 s each on 16 vCPUs (AMD EPYC, Intel Xeon).", "r²SCAN relaxation of the stack in the DFT code, 10 runs (370 atoms): 165 to 379 s each on 16 vCPUs (AMD EPYC, Intel Xeon)."]}